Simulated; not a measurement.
{"formula": "Rb2Be2Si2O7", "space_group": "Pnn2", "property": "piezoelectric response", "method": {"name": "r²SCAN, from the Berry phases and stresses of strained cells, the Born charges and the vibrations at Γ, at 0 K", "program": "dft", "known_error": "In our tests of r²SCAN on three crystals like wurtzite, d₃₃ was 2 to 20% from the measured one, and a soft crystal's coefficients, or those whose electrons' and atoms' parts largely cancel, can be much further off."}, "notes": ["The coefficients are the independent ones of one domain, in Voigt's notation, with x along a and y in the plane of a and b. e is for a held strain, and d for a free crystal. Both change sign in the inverted crystal.", "The remaining notes are on the crystal's structure and ground state.", "The gap in r²SCAN is typically 20 to 30% too narrow, by our tests."], "caution": "Some of these results are doubtful; see the notes after them.", "values": {"largest_longitudinal_e_C_per_m2": 0.05, "largest_longitudinal_d_pC_per_N": 0.2, "largest_shear_d_pC_per_N": null, "size_of_hydrostatic_d_pC_per_N": 1.0, "largest_longitudinal_g_mV_m_per_N": 4.3, "largest_thickness_coupling_k2_percent": 0.0, "largest_shear_thickness_coupling_k2_percent": 0.0, "largest_clamped_film_e31f_C_per_m2": 0.04, "largest_harvesting_figure_GPa": 0.03, "e_C_per_m2": {"e15": -0.01, "e24": -0.01, "e31": 0.03, "e32": 0.05, "e33": 0.05}, "d_pC_per_N": null, "elastic_constants_GPa": {"C11": 152, "C12": 38.4, "C13": 22.2, "C22": 55.8, "C23": 35.3, "C33": 139, "C44": 8.0, "C55": 63.9, "C66": 8.3}}, "structure": {"cell": {"a": 5.146, "b": 8.307, "c": 8.917}, "sites": [["Rb", "2a", 0, 0, 0], ["Rb", "2b", 0, 0.5, 0.0518], ["Be", "4c", 0.0026, 0.257, 0.6869], ["Si", "4c", 0.0022, 0.1976, 0.3561], ["O", "2a", 0, 0, 0.3665], ["O", "4c", 0.0765, 0.2634, 0.5208], ["O", "4c", 0.215, 0.2461, 0.8064], ["O", "4c", 0.2166, 0.2499, 0.2334]], "relaxed_in": "r²SCAN", "starting_structure": "a calculated one from the Materials Project"}, "ground_state": {"method": "r²SCAN", "program": "dft", "energy_above_hull_meV_per_atom": 2, "magnetic_order": "none"}, "notes_on_the_results": {"notes": ["Strain coefficients, for a free crystal, as calculated but too unsure to count: d₁₅ = −0.2, d₂₄ = −1.6, d₃₁ = −0.1, d₃₂ = 0.9 and d₃₃ = 0.1 pC/N.", "The longitudinal e is largest in size along c, at +0.05 C/m². Of that, −0.03 comes from the electrons with the atoms held, and +0.08 from the atoms' shifts, to which the vibration at 111 cm⁻¹ (44% Rb, 36% O and 15% Si, by kinetic energy) gives +0.17.", "A plate's most nearly longitudinal thickness vibration has a coupling k² of under 0.1%, however the plate is cut. A shear thickness vibration's k² is under 0.1% in any cut.", "In a film that its substrate holds in the plane, the transverse coefficient e₃₁,f, which is the charge on its faces for a stretch in the plane, is up to 0.04 C/m² in size, with the film's normal along c. The harvesting figure e₃₁,f²/ε is under 0.1 GPa.", "The strain coefficients d are too unsure to count one by one, since together they would change by more than a quarter with C₁₁, C₂₂, … C₆₆ each 1 GPa stiffer and the vibrations stiffer by their likely error. Most of that change comes from the vibrations, the lowest of which is at 27 cm⁻¹. So stiffened, the largest shear coefficient would be 1.0 pC/N. The largest longitudinal d is less sensitive, and is 0.2 pC/N in size, with the field along (x, y, z) = (0.00, 0.85, 0.52). A plate's largest voltage coefficient g is less sensitive, and is 4.3 mV m/N in size, with the field along (x, y, z) = (0.00, 0.84, 0.54). The hydrostatic coefficient, which is the polarisation that an equal pressure on all sides gives, is less sensitive, and is 1.0 pC/N in size. For a field along the polar axis, in whichever sense gives the larger result, the least of the three principal strain coefficients is −0.1 pC/N. That is no further from zero than its error of 0.8 pC/N, so its sign isn't settled.", "No total e here reaches 0.1 C/m², and two programs' values can differ by 0.02 C/m², so e and the figures that follow from it are rough.", "Those oversensitive figures came out as follows: the largest shear coefficient 1.6 pC/N."]}, "run_times": {"this_property": ["r²SCAN DFPT Γ-point phonons, permittivity and Born charges with their ground state (26 atoms, 24 k-points, further k-points of its own for the field's response): 57 s on 16 vCPUs (AMD EPYC).", "r²SCAN single point with Berry-phase polarisation, 7 runs (26 atoms, 45 k-points): 17 to 26 s each on 4 vCPUs (AMD EPYC), summing to 2.6 min.", "Together these used 26 vCPU-minutes."]}}